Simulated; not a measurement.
{"formula": "Y3Ge6N11", "space_group": "P4bm", "property": "large polarons", "method": {"name": "r²SCAN, by Fröhlich's model and Feynman's solution of it, from the band masses, the Born charges and the vibrations at Γ", "program": "dft", "known_error": "In our tests on six simple semiconductors and halides, the electrons' coupling lay within 20% of the value that follows from measurements in five (listed by Devreese, arXiv:cond-mat/0004497) and was half of it in CuCl (whose measured phonon we took from memory), and holes, edges of d or f bands and compounds of Pb, Bi or Po weren't tested."}, "notes": ["Masses are in electron masses, at the polar phonons' energy from each band edge, and α is the Fröhlich coupling. The model leaves out short-range forces, which can trap a carrier whatever its α.", "Here k is in the reciprocal vectors of the cell that is given.", "The remaining notes are on the crystal's structure and ground state.", "The gap in r²SCAN is typically 20 to 30% too narrow, by our tests."], "caution": "Some of these results are doubtful; see the notes after them.", "values": {"electron_frohlich_coupling": null, "electron_polaron_binding_meV": null, "electron_polaron_mass_m_e": null, "hole_frohlich_coupling": null, "hole_polaron_binding_meV": null, "hole_polaron_mass_m_e": null, "mean_longitudinal_polar_phonon_meV": null}, "structure": {"cell": {"a": 10.261, "c": 5.107}, "sites": [["Y", "2a", 0, 0, 0], ["Y", "4c", 0.1824, 0.6824, 0.0075], ["Ge", "4c", 0.379, 0.879, 0.0792], ["Ge", "8d", 0.0799, 0.2071, 0.5624], ["N", "2b", 0.5, 0, 0.1345], ["N", "4c", 0.3506, 0.8506, 0.726], ["N", "8d", 0.0795, 0.8165, 0.7082], ["N", "8d", 0.0857, 0.2123, 0.2026]], "relaxed_in": "r²SCAN", "starting_structure": "a calculated one from the Materials Project"}, "ground_state": {"method": "r²SCAN", "program": "dft", "energy_above_hull_meV_per_atom": 34, "magnetic_order": "none"}, "notes_on_the_results": {"notes": ["A vibration at Γ is imaginary, at 150i cm⁻¹, so the crystal would distort. That vibration's kinetic energy is 92% N.", "ε∞ is 5.35. What follows is for the undistorted crystal, and leaves out any vibration that stays imaginary with the long wave's own field. By the others, 1/ε∞ − 1/ε₀, as a mean over directions, is 0.127. The longitudinal polar modes that screen most lie between 21 and 111 meV. One mean stands for them only roughly. Of all this, only ε∞ counts as a value.", "Electrons, at Γ: the conductivity mass is 0.59, and α uses ⟨√m⟩² = 0.59. Summed over the polar modes, α is 1.60, and with a mean phonon of 56 meV the length √(ħ/2mω) is 10.8 Å. The polaron is bound by 91.0 meV, and its mass is 0.79. Another valley at Z, 0.09 eV further from the gap, is left out. None of these numbers for the electrons counts as a value, since the crystal would distort.", "Holes, at Z: the conductivity mass is 2.1, and α uses ⟨√m⟩² = 2.4. Summed over the polar modes, α is 3.28, and with a mean phonon of 55 meV the length √(ħ/2mω) is 5.4 Å. The polaron is bound by 189 meV, and its mass is 4.8. By direction and band, the masses run from about 1.1 to 4.0 or more, so one mass stands for them only roughly. So heavy a carrier, with so short a length, may really be a small polaron, which this model doesn't describe. Another valley at a point near k = (0.42, 0.42, 0), 0.12 eV further from the gap, is left out. None of these numbers for the holes counts as a value, since the crystal would distort."]}, "run_times": {"this_property": ["r²SCAN DFPT Γ-point phonons, permittivity and Born charges with their ground state (40 atoms, 24 k-points, further k-points of its own for the field's response): 8 s on one H100 GPU.", "r²SCAN single point with band energies, 5 runs (40 atoms, 24 k-points): from 14 s (bands at 10 k-points) to 41 s (bands at 49 k-points) on 16 vCPUs (AMD EPYC), summing to 2.0 min.", "r²SCAN single point with band energies, 2 runs (40 atoms, 24 k-points, bands at 3 k-points): 29 to 31 s each on 4 vCPUs (AMD EPYC).", "Together these used 37 vCPU-minutes and 8 s of an H100."]}}